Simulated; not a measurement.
{"formula": "CsAuNpTe3", "space_group": "Cmcm", "property": "relaxed structure and formation energy", "method": {"name": "r²SCAN+rVV10", "program": "dft", "known_error": "On compounds of Pa to Cm in our tests, with or without rVV10, it missed over 50 measured formation enthalpies by 0.07 to 0.08 eV per atom and 147 volumes by 2.2% on average."}, "notes": ["A learned potential took the relaxation's first steps, and DFT finished it. No distortion of lower symmetry was looked for, except any that an order of spins or orbitals brings, so the crystal may be unstable against one.", "The values with spin–orbit coupling rest on a further run, with no atom moved and the spins started along c. All the others leave it out. With Pa to Cm we haven't tested the coupling's effect on the formation energy against measurement, and it can differ much between functionals and between programs.", "The hull is built from a list of measured and predicted phases of these elements, in the same method. Most of those were relaxed by a learned potential and then loosely by DFT, which in a few left the potential's cell as it was.", "In our tests the cohesive energies of 22 transition metals missed by 0.4 eV per atom on average, and a compound carries its elements' errors in proportion.", "In our tests the cohesive energies of Th to Cm missed by up to 1 eV per atom.", "A label such as Te1 counts that element's sites, in the structure's order.", "The formation energy is relative to bcc Cs, fcc Au, α-Np and trigonal Te.", "Our list of phases has no other structure of this formula, so none was compared.", "A partly filled 5f shell has several states in r²SCAN, and a calculation can end in one that is up to 0.1 eV per atom above the lowest, with another gap and another ranking of the magnetic orders.", "The moments on neptunium are the spins alone, without the orbital moment, which opposes the spin and is usually as large or larger. The real moments on neptunium, and their order, may be quite different, or they may vanish.", "Neptunium has no stable isotope, so this crystal is radioactive.", "Its gap is called direct or indirect in the zone of the magnetic cell, which is twice as large as the crystal's primitive cell and folds its bands.", "With moments on an open 5f shell, the gap in r²SCAN+rVV10 was typically one to two thirds of HSE06's in our tests, both without spin–orbit coupling, which may narrow them.", "r²SCAN+rVV10 can choose the wrong magnetic order, or give one to a crystal that really has none."], "caution": "Some of these results are doubtful; see the notes after them.", "values": {"formation_energy_eV_per_atom": -1.016, "energy_above_hull_meV_per_atom": 0, "cohesive_energy_eV_per_atom": 3.85, "band_gap_eV": 0.63, "gap_is_direct": false, "least_direct_gap_eV": 0.64, "density_g_per_cm3": 7.51, "volume_Å3_per_atom": 34.99, "magnetic_order": "antiferromagnetic", "kind_of_order_is_decided_in_this_method": false, "net_moment_μB_per_formula_unit": 0.0, "formation_energy_with_spin_orbit_eV_per_atom": -1.002, "band_gap_with_spin_orbit_eV": 0.61, "dimensions_of_bonding": 3, "is_polar": false, "nearest_neighbours_Å": {"Au–Te": 2.74, "Np–Te": 3.04, "Cs–Te": 3.81}, "neighbours": {"Cs": "8 Te (2 at 3.81, 4 at 3.82 and 2 at 3.97 Å)", "Au": "4 Te (2 at 2.74 and 2 at 2.79 Å) [AuTe₄ tetrahedron, angles 104 to 116°]", "Np": "6 Te (2 at 3.04 and 4 at 3.08 Å) [NpTe₆ octahedron, angles 86 to 94°]", "Te1": "2 Au at 2.79 Å, 2 Np at 3.04 Å and 2 Cs at 3.81 Å", "Te2": "1 Au at 2.74 Å, 2 Np at 3.08 Å and 3 Cs (2 at 3.82 and 1 at 3.97 Å)"}, "shortest_distances_of_other_pairs_Å": {"Au–Np": 3.66}, "lowest_mixture_of_other_formulas": null, "energy_above_that_mixture_meV_per_atom": null}, "structure": {"cell": {"a": 4.411, "b": 16.692, "c": 11.406}, "sites": [["Cs", "4c", 0, 0.2502, 0.25], ["Au", "4c", 0, 0.5385, 0.25], ["Np", "4a", 0, 0, 0], ["Te", "4c", 0, 0.9362, 0.25], ["Te", "8f", 0, 0.3747, 0.5464]], "relaxed_in": "r²SCAN+rVV10", "before_relaxation": {"source": "a calculated one from the Open Quantum Materials Database", "space_group": "Cmcm", "cell": {"a": 4.458, "b": 17.181, "c": 11.408}, "sites": [["Cs", "4c", 0, 0.249, 0.25], ["Au", "4c", 0, 0.5375, 0.25], ["Np", "4a", 0, 0, 0], ["Te", "4c", 0, 0.9368, 0.25], ["Te", "8f", 0, 0.3791, 0.5442]]}}, "notes_on_the_results": {"notes": ["Through its 4 Te, Au shares edges with 4 Np, and corners with 2 Au (Au–Te–Au 104°). Through its 6 Te, Np shares edges with 4 Au and 2 Np, and corners with 2 Np (Np–Te–Np 139°). That count leaves out Cs.", "The relaxed crystal is itself among the listed phases, one built by analogy with a form of CsAuUTe₃.", "The magnetic order is undecided, since the states that were compared may fill their orbitals differently.", "In rougher runs, whose k-points may differ, another magnetic order lies only 1.3 meV per Np above the one that is given, and has a gap in r²SCAN+rVV10 that is about 0.3 eV narrower.", "Two rougher runs on one structure, from the same starting spins, ended 31 meV per atom apart, probably in different states of the electrons, so the differences between the crystal's magnetic orders are in doubt.", "Spin–orbit coupling changes the gap by at most a third, and on average narrows the direct gaps by under a third of the least one, so the bands are taken not to be inverted by it. Its band edges weren't searched for again with spin–orbit coupling, so its gap with that may be too wide."]}, "run_times": {"relaxation_and_ground_state": ["The learned potential PET-OMat, first guess at the structure, which DFT may not use (12 atoms): 8 s on 4 vCPUs (Intel Xeon).", "r²SCAN+rVV10 single point (12 atoms, 24 k-points, spin-polarised): 91 s on 4 vCPUs (AMD EPYC).", "r²SCAN+rVV10 single point, 17 runs (spin-polarised): from 61 s (12 atoms, 120 k-points, light settings) to 28 min (24 atoms, 60 k-points) on 16 vCPUs, summing to 87 min.", "r²SCAN+rVV10 single point (24 atoms, 60 k-points, spin-polarised): 17 min on 32 vCPUs (Intel Xeon).", "r²SCAN+rVV10 relaxation, 4 runs (spin-polarised): from 4.7 min (24 atoms, 24 k-points, 8 steps) to 10 min (12 atoms, 270 k-points, 7 steps) on 16 vCPUs, summing to 27 min.", "r²SCAN+rVV10 relaxation, 2 runs (24 atoms, spin-polarised, 6 steps): 14 min (60 k-points) and 15 min (24 k-points) on 32 vCPUs (AMD EPYC).", "r²SCAN+rVV10 relaxation, with its SCF unconverged (24 atoms, 60 k-points, spin-polarised): 4.2 min on 16 vCPUs (AMD EPYC).", "r²SCAN+rVV10 single point with band energies, 4 runs (24 atoms, spin-polarised): from 63 s (16 k-points, bands at 13 k-points) to 9.9 min (60 k-points, bands at 87 k-points) on 16 vCPUs, summing to 19 min.", "r²SCAN+rVV10+SOC single point with band energies, with its SCF unconverged (24 atoms, 16 k-points, bands at 13 k-points): 60 min on 16 vCPUs (Intel Xeon).", "r²SCAN+rVV10+SOC single point with band energies (24 atoms, 16 k-points, bands at 13 k-points): 52 min on 16 vCPUs (Intel Xeon).", "Together these used 91 vCPU-hours."]}}